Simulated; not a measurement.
{"formula": "UAsP", "space_group": "P4/nmm", "property": "surface energy and work function", "of": {"face": "(1 0 0)", "termination": "UAsP, with UAsP at 2.00 Å beneath it as cut"}, "method": {"name": "r²SCAN on a slab", "program": "dft", "known_error": "In our r²SCAN tests on four faces of Fe and Ni, work functions were 0.25 to 1.0 eV too low, and Fe's mean surface energy matched measurement; other magnets' are untested."}, "notes": ["The slab was started in the crystal's magnetic order, and no other was tried at the face.", "Its f electrons can settle in other orbitals than the crystal's, which isn't checked directly. In our tests that moved a metal's surface energy by about 0.1 J/m², and made an oxide's far too high.", "The surface stress is rough: in our test on one face of a metal, it went from 0.8 to 1.9 N/m with the mesh and the thickness.", "The moments are sizes, for each element's outermost atoms, however deep those lie. Each is within a sphere whose radius is about 0.4 of its atom's shortest bond, so a change in that bond at the face changes the value by that alone.", "The cut breaks 12.7 U–P (2.82 Å), 6.4 As–As (2.69 Å) and 6.4 U–As (3.11 Å) bonds per nm², for the two new faces together.", "The slab is bare and stoichiometric. A learned potential (PET-OMat) chose its cut and starting positions, from which r²SCAN relaxed it. A reconstruction may have been missed, and no other thickness was tried.", "The values leave out spin–orbit coupling.", "The remaining notes are on the crystal's structure and ground state.", "A partly filled 5f shell has several states in r²SCAN, and a calculation can end in one that is up to 0.1 eV per atom above the lowest, with another gap and another ranking of the magnetic orders. In our tests, r²SCAN's volumes for metals with moments on uranium ran from 4% too small to 7% too large.", "DFT can miss strong correlation in the 5f bands of uranium, so the real states at the Fermi level may be quite different.", "r²SCAN can give a metal moments that are too large, or that the real one lacks, and can choose the wrong order."], "caution": "Some of these results are doubtful; see the notes after them.", "structure": {"origin_choice": 2, "cell": {"a": 3.899, "c": 8.147}, "sites": [["U", "2c", 0.25, 0.25, 0.293], ["As", "2a", 0.75, 0.25, 0], ["P", "2c", 0.25, 0.25, 0.6381]], "relaxed_in": "r²SCAN", "starting_structure": "a calculated one from the Materials Project", "slab": {"atoms": 24, "thickness_A": 15.8, "surface_cell": {"a": 3.85, "b": 8.15, "gamma": 90.0}}}, "values": {"surface_energy_J_per_m2": 1.41, "work_function_eV": 4.05, "tensile_surface_stress_averaged_over_directions_N_per_m": 0.8, "outer_atoms_move_out_from_slab_middle_A": {"U": -0.2, "P": -0.06, "As": -0.14}, "moment_within_spheres_of_topmost_atoms_μB": {"U": 1.93}, "their_moment_within_spheres_in_the_crystal_μB": {"U": 1.8}}, "ground_state": {"method": "r²SCAN", "program": "dft", "energy_above_hull_meV_per_atom": 0, "magnetic_order": "antiferromagnetic"}, "notes_on_the_results": {"notes": ["Those differ slightly, which adds to the error of any difference between the runs, and can by itself fail a check.", "Another cut of this face gives 1.39 J/m².", "The remaining notes are on the crystal's structure and ground state.", "The ground state's moments on uranium are the spins alone, without the orbital moments that spin–orbit coupling brings. The real moments on uranium, and their order, may be quite different, and in many such metals they vanish.", "In its magnetic order, a distortion strains the crystal by up to 1.2% and shifts atoms by up to 0.06 Å, which is averaged out in the structure that is given.", "Spin–orbit coupling takes the ground state's density of states at the Fermi level from 0.38 to 0.47 per eV per atom."]}, "run_times": {"this_property": ["The learned potential PET-OMat, first guess at the structure, which DFT may not use (12 atoms): 10 s on 4 vCPUs (Intel Xeon).", "The learned potential PET-OMat, screening and relaxations of candidate slabs, 3 runs (at most 96 atoms): from 31 s (1 face) to 2.8 min (13 faces) on 16 vCPUs, summing to 4.4 min.", "r²SCAN relaxation in a fixed cell, 4 runs (spin-polarised, cell with vacuum): from 99 s (24 atoms, 50 k-points, 5 steps) to 6.3 min (36 atoms, 20 k-points, 9 steps) on 16 vCPUs (Intel Xeon), summing to 12 min.", "r²SCAN single point, 7 runs (spin-polarised): from 60 s (12 atoms, 840 k-points) to 7.8 min (36 atoms, 42 k-points, cell with vacuum) on 16 vCPUs (Intel Xeon), summing to 20 min.", "r²SCAN relaxation in a fixed cell (24 atoms, 50 k-points, spin-polarised, cell with vacuum, 7 steps): 39 min on 16 vCPUs (Intel Xeon).", "r²SCAN single point (24 atoms, 105 k-points, spin-polarised, cell with vacuum): 7.0 min on 32 vCPUs (AMD EPYC).", "Together these used 24 vCPU-hours.", "These runs were for 5 cuts of its faces together."]}}